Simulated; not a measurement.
{"formula": "Li2Mn3GaO8", "space_group": "C2/m", "property": "altermagnetism and spin splitting", "method": {"name": "r²SCAN+U (U = 1.7 eV on Mn)", "program": "dft", "known_error": "Its classing of a given order agreed with a second analysis for all 137 antiferromagnets in our tests, so it is as sure as the calculated order and structure."}, "notes": ["The remaining notes are on the crystal's structure and ground state.", "In our tests on oxides, the gap in r²SCAN with a U missed measured ones by 0.5 eV on average, and was about as often too wide as too narrow.", "r²SCAN+U can choose the wrong magnetic order, or give one to a crystal that really has none."], "values": {"is_altermagnet": false, "largest_spin_moment_within_a_sphere_μB": 3.37}, "structure": {"cell": {"a": 10.114, "b": 5.714, "c": 5.784, "beta": 123.23}, "sites": [["Li", "4i", 0.3869, 0, 0.1331], ["Mn", "2a", 0, 0, 0], ["Mn", "4f", 0.25, 0.25, 0.5], ["Ga", "2c", 0, 0, 0.5], ["O", "4i", 0.2373, 0, 0.7109], ["O", "4i", 0.259, 0, 0.2928], ["O", "8j", 0.0238, 0.2275, 0.2681]], "relaxed_in": "r²SCAN+U (U = 1.7 eV on Mn)", "starting_structure": "a calculated one from the Materials Project"}, "ground_state": {"method": "r²SCAN+U", "program": "dft", "energy_above_hull_meV_per_atom": 5, "magnetic_order": "antiferromagnetic"}, "notes_on_the_results": {"notes": ["In the calculated order, spins are parallel out to 2.96 Å, and opposed in all of the Mn1–Mn2 pairs at 4.98 Å and in none at 5.01 Å. An element's sites are numbered as they come in the structure. The real crystal's pattern can be another.", "It isn't an altermagnet, since a translation takes one spin's atoms to the other's, which makes the two spins' bands the same at every k-point. None of the orders that were searched is one."]}}